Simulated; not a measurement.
{"formula": "Ba2MnSi2O7", "space_group": "P-42_1m", "property": "electronic permittivity and Born charges", "method": {"name": "HSE06 perturbation theory, with the ions held, on the structure from r²SCAN+U (U = 1.7 eV on Mn), in its magnetic order", "program": "dft", "known_error": "In our tests of HSE06 on 15 magnetic insulators, beside four in which it gave no value or didn't finish, the electronic permittivity was typically 6% from the measured one, and no crystal's mean error was much over 10%, except in two compounds of Eu, whose values were 20 and 51% too high."}, "notes": ["The indices and the reflectance, at normal incidence, hold well below the gap and above the vibrations, and the polarisability is by Clausius and Mossotti's relation. A single permittivity is a mean over directions, and the single index and the reflectance follow from the mean electronic permittivity. The principal indices are listed lowest first, and the birefringence is their spread.", "Tensors have x along a and y in the plane of a and b, and a Born tensor is that of the atom at its site's listed position, with a row for each direction of the field. An element's sites are numbered in the structure's order.", "The structure's stability wasn't tested in HSE06.", "The remaining notes are on the crystal's structure and ground state.", "In our tests on oxides of divalent Mn or Ni, the gap in r²SCAN with a U was mostly too narrow, by up to 1.8 eV.", "r²SCAN+U can choose the wrong magnetic order, or give one to a crystal that really has none."], "values": {"electronic_permittivity": 2.84, "refractive_index": 1.68, "principal_refractive_indices": [1.68, 1.686, 1.686], "birefringence": 0.006, "reflectance_below_the_gap": 0.065, "electronic_polarisability_Å3_per_formula_unit": 17.0, "electronic_permittivity_tensor": [[2.84, 0, 0], [0, 2.84, 0], [0, 0, 2.82]], "born_charges_e": [{"site": "Ba", "mean": 2.64, "tensor": [[2.57, 0.31, -0.12], [0.31, 2.57, -0.12], [-0.09, -0.09, 2.78]]}, {"site": "Mn", "mean": 2.12, "tensor": [[2.45, 0.01, 0], [-0.01, 2.45, 0], [0, 0, 1.46]]}, {"site": "Si", "mean": 2.99, "tensor": [[2.96, 0.04, -0.03], [0.04, 2.96, -0.03], [0, 0, 3.05]]}, {"site": "O1", "mean": -2.01, "tensor": [[-2.2, 0.83, 0], [0.83, -2.2, 0], [0, 0, -1.64]]}, {"site": "O2", "mean": -1.89, "tensor": [[-1.65, -0.12, -0.07], [-0.12, -1.65, -0.07], [-0.03, -0.03, -2.38]]}, {"site": "O3", "mean": -1.9, "tensor": [[-1.72, -0.25, 0.08], [-0.29, -2.28, -0.07], [0.06, -0.01, -1.69]]}]}, "structure": {"cell": {"a": 8.354, "c": 5.385}, "sites": [["Ba", "4e", 0.1655, 0.6655, 0.4902], ["Mn", "2a", 0, 0, 0], ["Si", "4e", 0.3652, 0.8652, 0.047], ["O", "2c", 0, 0.5, 0.86], ["O", "4e", 0.3603, 0.8603, 0.7492], ["O", "8f", 0.0768, 0.2006, 0.8158]], "relaxed_in": "r²SCAN+U (U = 1.7 eV on Mn)", "starting_structure": "a calculated one from the Open Quantum Materials Database"}, "ground_state": {"method": "r²SCAN+U", "program": "dft", "energy_above_hull_meV_per_atom": 0, "magnetic_order": "antiferromagnetic"}, "run_times": {"this_property": ["HSE06 single point (24 atoms, 8 k-points, spin-polarised): 33 s on 16 vCPUs (AMD EPYC).", "HSE06 DFPT permittivity and Born charges with their ground state (24 atoms, 8 k-points, spin-polarised): 6.0 min on 32 vCPUs (AMD EPYC).", "Together these used 3.3 vCPU-hours."]}}